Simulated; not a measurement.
{"formula": "Ag2Cr3NbS8", "space_group": "P222_1", "property": "band gap", "method": {"name": "HSE06, without phonons or spin–orbit coupling", "program": "dft", "known_error": "In our tests on 44 magnetic insulators of 3d metals, HSE06 missed the measured gap, mostly an edge of absorption, by 0.7 eV on average, and was usually too wide."}, "notes": ["Whether the gap is direct is judged in the zone of the magnetic cell, which is twice as large as the crystal's primitive cell and folds its bands.", "HSE06 can open a false gap in a magnetic chalcogenide, pnictide or intermetallic compound of V, Cr, Fe, Co or Ni that is really a metal, or make a real gap far too wide: in one of our tests three times the measured one.", "The remaining notes are on the crystal's structure and ground state.", "r²SCAN can choose the wrong magnetic order, or give one to a crystal that really has none."], "caution": "The crystal's structure or ground state is in some doubt; see the notes after the results.", "structure": {"cell": {"a": 7.217, "b": 7.299, "c": 10.254}, "sites": [["Ag", "4e", 0.2332, 0.2407, 0.3776], ["Cr", "2a", 0.2544, 0, 0], ["Cr", "2b", 0.2567, 0.5, 0], ["Cr", "2c", 0, 0.7513, 0.25], ["Nb", "2d", 0.5, 0.7299, 0.25], ["S", "4e", 0.0391, 0.2514, 0.9837], ["S", "4e", 0.2441, 0.4833, 0.7622], ["S", "4e", 0.25, 0.0282, 0.7636], ["S", "4e", 0.4816, 0.2491, 0.989]], "relaxed_in": "r²SCAN", "starting_structure": "a calculated one from the Materials Project"}, "values": {"band_gap_eV": 0.68, "gap_type": "direct", "least_direct_gap_eV": 0.68}, "ground_state": {"method": "r²SCAN", "program": "dft", "energy_above_hull_meV_per_atom": 10, "band_gap_eV": 0.29, "magnetic_order": "antiferromagnetic"}, "notes_on_the_results": {"notes": ["The remaining notes are on the crystal's structure and ground state.", "Calculated moments can open a gap as narrow as this crystal's in one that is really a metal, as r²SCAN's do in TaSe₂, though a real gap may also be wider."]}, "run_times": {"this_property": ["HSE06 single point with band energies, 3 runs (56 atoms, 4 k-points, spin-polarised): from 3.2 min (bands at 4 k-points) to 3.4 min (bands at 7 k-points) on 32 vCPUs (AMD EPYC), summing to 9.8 min.", "PBEsol+U single point, 6 runs (56 atoms, 4 k-points, spin-polarised): 43 to 70 s each on 4 vCPUs (AMD EPYC), summing to 5.1 min.", "PBEsol+U search for the lowest filling of the orbitals (56 atoms, 4 k-points, spin-polarised, light settings): 7.1 min on 4 vCPUs (AMD EPYC).", "Together these used 6.1 vCPU-hours."]}}